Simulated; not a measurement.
{"formula": "Cd4OS3", "space_group": "Pmn2_1", "property": "Raman spectrum", "method": {"name": "harmonic modes at Γ, from force constants, Born charges and Raman tensors by perturbation theory in r²SCAN, with Placzek's formula for a powder's areas at 532 nm and 300 K, off resonance", "program": "The DFT code, with our own scripts for the modes, their symmetries and their areas", "known_error": "In our tests on 40 insulators, half of 110 measured Raman lines were met within 1.4%, and nine in ten within 7%; the line of largest area was the one that is measured strongest in 8 of 10 crystals (whose spectra we took from memory), and no efficiency was set against a measured one."}, "notes": ["Strongest means of largest area. Widths aren't calculated, and a narrow line may stand taller.", "Only a few kinds of bond are examined in naming a mode's motion, so it may also stretch others.", "The remaining notes are on the crystal's structure and ground state.", "The gap of an oxide of Zn, Cd, In or tetravalent Sn in r²SCAN is often half the real one."], "caution": "Some of these results are doubtful; see the notes after them.", "values": {"lines_allowed_by_symmetry": 45, "strongest_line_cm-1": 166, "strongest_line_percent_of_area": 51, "strongest_line_efficiency_1e-9_per_cm_per_sr": 220, "total_efficiency_1e-9_per_cm_per_sr": 440, "lines": [{"frequency_cm-1": 41, "symmetry": "A2", "area_percent_of_strongest": null, "kinetic_energy_and_motion": "Cd 83%, S 17%; turns Cd₄O groups"}, {"frequency_cm-1": 43, "symmetry": "A2", "area_percent_of_strongest": null, "kinetic_energy_and_motion": "Cd 87%"}, {"frequency_cm-1": 43, "symmetry": "A1", "area_percent_of_strongest": null, "kinetic_energy_and_motion": "Cd 85%"}, {"frequency_cm-1": 54, "symmetry": "B1", "area_percent_of_strongest": "<1", "kinetic_energy_and_motion": "Cd 89%; turns Cd₄O groups"}, {"frequency_cm-1": 60, "symmetry": "B2", "area_percent_of_strongest": "<1", "kinetic_energy_and_motion": "Cd 89%"}, {"frequency_cm-1": 61, "symmetry": "A1", "area_percent_of_strongest": 2, "kinetic_energy_and_motion": "Cd 89%"}, {"frequency_cm-1": 62, "symmetry": "A2", "area_percent_of_strongest": 3, "kinetic_energy_and_motion": "Cd 87%; bends Cd₄O groups"}, {"frequency_cm-1": 63, "symmetry": "B2", "area_percent_of_strongest": "<1", "kinetic_energy_and_motion": "Cd 90%; shifts Cd₄O groups"}, {"frequency_cm-1": 71, "symmetry": "B1", "area_percent_of_strongest": 5, "kinetic_energy_and_motion": "Cd 88%; bends Cd₄O groups"}, {"frequency_cm-1": 80, "symmetry": "B2", "area_percent_of_strongest": 2, "kinetic_energy_and_motion": "Cd 91%; bends Cd₄O groups"}, {"frequency_cm-1": 81, "symmetry": "B1", "area_percent_of_strongest": 3, "kinetic_energy_and_motion": "Cd 91%; bends Cd₄O groups"}, {"frequency_cm-1": 81, "symmetry": "A1", "area_percent_of_strongest": "<1", "kinetic_energy_and_motion": "Cd 92%; bends Cd₄O groups"}, {"frequency_cm-1": 83, "symmetry": "A2", "area_percent_of_strongest": "<1", "kinetic_energy_and_motion": "Cd 91%; bends Cd₄O groups"}, {"frequency_cm-1": 87, "symmetry": "A1", "area_percent_of_strongest": 10, "kinetic_energy_and_motion": "Cd 92%; bends Cd₄O groups"}, {"frequency_cm-1": 117, "symmetry": "A2", "area_percent_of_strongest": "<1", "kinetic_energy_and_motion": "Cd 94%"}, {"frequency_cm-1": 123, "symmetry": "B2", "area_percent_of_strongest": "<1", "kinetic_energy_and_motion": "Cd 97%; bends Cd₄O groups"}, {"frequency_cm-1": 129, "symmetry": "B1", "area_percent_of_strongest": "<1", "kinetic_energy_and_motion": "Cd 100%; turns Cd₄O groups"}, {"frequency_cm-1": 131, "symmetry": "A1", "area_percent_of_strongest": 1, "kinetic_energy_and_motion": "Cd 100%"}, {"frequency_cm-1": 136, "symmetry": "B2", "area_percent_of_strongest": "<1", "kinetic_energy_and_motion": "Cd 97%; bends Cd₄O groups"}, {"frequency_cm-1": 151, "symmetry": "B2", "area_percent_of_strongest": "<1", "kinetic_energy_and_motion": "Cd 91%; stretches Cd–O symmetrically"}, {"frequency_cm-1": 166, "symmetry": "A1", "area_percent_of_strongest": 100, "kinetic_energy_and_motion": "Cd 100%; stretches Cd–O symmetrically"}, {"frequency_cm-1": 226, "symmetry": "A1", "area_percent_of_strongest": 3, "kinetic_energy_and_motion": "S 80%, Cd 19%; stretches Cd–S"}, {"frequency_cm-1": 232, "symmetry": "B1", "area_percent_of_strongest": 3, "kinetic_energy_and_motion": "S 80%, Cd 19%; stretches Cd–S"}, {"frequency_cm-1": 233, "symmetry": "B2", "area_percent_of_strongest": 3, "kinetic_energy_and_motion": "S 80%, Cd 19%; stretches Cd–S"}, {"frequency_cm-1": 242, "symmetry": "A2", "area_percent_of_strongest": 3, "kinetic_energy_and_motion": "S 85%; stretches Cd–S"}, {"frequency_cm-1": 244, "symmetry": "A1", "area_percent_of_strongest": 3, "kinetic_energy_and_motion": "S 84%, Cd 15%; stretches Cd–S"}, {"frequency_cm-1": 246, "symmetry": "B2", "area_percent_of_strongest": 3, "kinetic_energy_and_motion": "S 87%; stretches Cd–S"}, {"frequency_cm-1": 250, "symmetry": "A2", "area_percent_of_strongest": "<1", "kinetic_energy_and_motion": "S 85%; stretches Cd–S"}, {"frequency_cm-1": 257, "symmetry": "A2", "area_percent_of_strongest": "<1", "kinetic_energy_and_motion": "S 84%; stretches Cd–S"}, {"frequency_cm-1": 261, "symmetry": "B1", "area_percent_of_strongest": "<1", "kinetic_energy_and_motion": "S 89%; stretches Cd–S"}, {"frequency_cm-1": 269, "symmetry": "B1", "area_percent_of_strongest": "<1", "kinetic_energy_and_motion": "S 91%; stretches Cd–S"}, {"frequency_cm-1": 276, "symmetry": "A1", "area_percent_of_strongest": 1, "kinetic_energy_and_motion": "S 94%; stretches Cd–S"}, {"frequency_cm-1": 279, "symmetry": "B1", "area_percent_of_strongest": 5, "kinetic_energy_and_motion": "S 91%; stretches Cd–S"}, {"frequency_cm-1": 282, "symmetry": "B2", "area_percent_of_strongest": 1, "kinetic_energy_and_motion": "S 90%; stretches Cd–S"}, {"frequency_cm-1": 282, "symmetry": "A2", "area_percent_of_strongest": 6, "kinetic_energy_and_motion": "S 90%; stretches Cd–S"}, {"frequency_cm-1": 286, "symmetry": "A1", "area_percent_of_strongest": 4, "kinetic_energy_and_motion": "S 90%; stretches Cd–S"}, {"frequency_cm-1": 290, "symmetry": "B2", "area_percent_of_strongest": 2, "kinetic_energy_and_motion": "S 91%; stretches Cd–S"}, {"frequency_cm-1": 290, "symmetry": "A1", "area_percent_of_strongest": 10, "kinetic_energy_and_motion": "S 94%; stretches Cd–S"}, {"frequency_cm-1": 299, "symmetry": "B2", "area_percent_of_strongest": "<1", "kinetic_energy_and_motion": "S 92%; stretches Cd–S"}, {"frequency_cm-1": 397, "symmetry": "B1", "area_percent_of_strongest": 5, "kinetic_energy_and_motion": "O 93%; stretches Cd–O antisymmetrically"}, {"frequency_cm-1": 398, "symmetry": "A1", "area_percent_of_strongest": 5, "kinetic_energy_and_motion": "O 93%; stretches Cd–O antisymmetrically"}, {"frequency_cm-1": 401, "symmetry": "B2", "area_percent_of_strongest": 3, "kinetic_energy_and_motion": "O 92%; stretches Cd–O antisymmetrically"}, {"frequency_cm-1": 407, "symmetry": "A2", "area_percent_of_strongest": 2, "kinetic_energy_and_motion": "O 91%; stretches Cd–O antisymmetrically"}, {"frequency_cm-1": 407, "symmetry": "A1", "area_percent_of_strongest": 6, "kinetic_energy_and_motion": "O 93%; stretches Cd–O antisymmetrically"}, {"frequency_cm-1": 409, "symmetry": "B2", "area_percent_of_strongest": 3, "kinetic_energy_and_motion": "O 93%; stretches Cd–O antisymmetrically"}], "optical_modes_by_where_symmetry_allows_them": {"Raman": "10A2", "Raman and infrared": "13A1 + 9B1 + 13B2"}, "mean_electronic_permittivity": 5.58}, "structure": {"cell": {"a": 8.03, "b": 6.96, "c": 6.507}, "sites": [["Cd", "2a", 0, 0.1262, 0], ["Cd", "2a", 0, 0.8214, 0.4485], ["Cd", "4b", 0.2285, 0.6793, 0.0023], ["O", "2a", 0, 0.8263, 0.1096], ["S", "2a", 0, 0.1543, 0.6091], ["S", "4b", 0.2465, 0.3294, 0.1117]], "relaxed_in": "r²SCAN", "starting_structure": "a calculated one from the Alexandria database"}, "ground_state": {"method": "r²SCAN", "program": "dft", "energy_above_hull_meV_per_atom": 37, "magnetic_order": "none"}, "notes_on_the_results": {"notes": ["Its lines under 50 cm⁻¹ aren't counted among the strongest, in the shares or in the efficiencies. They lie close to the laser's own line, and their areas go nearly as the inverse square of an unsure frequency. As calculated, and in percent of the strongest line above 50 cm⁻¹, those areas are 2 at 41, 15 at 43 and 14 at 43 cm⁻¹.", "In the vibration at 166 cm⁻¹, with the largest move of an atom taken as 0.1 Å, the first-order changes of length include +0.09 to +0.10 Å for Cd–O (2.21 Å long) and −0.05 to −0.01 Å for Cd–S (2.52 to 2.56 Å long, and changing most at 2.54).", "For the three strongest lines above 50 cm⁻¹, the sites with at least 15% of the kinetic energy are: Cd3 (52%), Cd1 (25%) and Cd2 (22%) in the A1 line at 166 cm⁻¹; Cd2 (47%) and Cd3 (34%) in the A1 line at 87 cm⁻¹; S2 (65%) and S1 (29%) in the A1 line at 290 cm⁻¹. An element's sites are numbered in the structure's order.", "With a least direct gap of only 1.14 eV in r²SCAN, the Raman strengths are rough, and in our test a gap of 1.2 eV gave ZnO the wrong strongest line. They grow fast as a gap narrows, so any error in the gap shows in them, and a laser of 2.33 eV that is near the real gap, or above it, gives other strengths, by resonance.", "Polar modes are given at their transverse frequencies, with only the Raman area that is scattered within about 15 cm⁻¹ of those. Their longitudinal and oblique waves scatter at other frequencies, up to 433 cm⁻¹, and are left out of the lines, the total and the shares.", "A separate calculation of its harmonic spectrum, by frozen waves, found no imaginary mode at its own wavevectors."]}, "run_times": {"this_property": ["r²SCAN DFPT Γ-point phonons, permittivity and Born charges with their ground state (16 atoms, 72 k-points, 336-point k-mesh for the density and further k-points of its own for the field's response): 6.7 min on 16 vCPUs (AMD EPYC).", "r²SCAN DFPT Raman tensors and χ⁽²⁾ with their ground state (16 atoms, 48 k-points, 504-point k-mesh for the density and further k-points of its own for the field's response): 29 min on 16 vCPUs (AMD EPYC).", "Together these used 9.6 vCPU-hours."]}}